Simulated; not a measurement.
{"layers_of": "Al", "formula": "Al", "series": "Only the coverage changes.", "face": "W(110)", "about": "Part of a network of reactions for the thermal atomic layer deposition of W on itself. The slab was cut from the crystal at rev-vdW-DF2's lattice (a = 3.172 Å), and is 6.7 Å thick, with its lowest 50% of atoms held. In rev-vdW-DF2's tests of this slab with Cl, CO and an adatom, a finer k-mesh than the energies' moved an energy of adsorption by up to 0.04 eV (2.1%), a wider cell (where the site was the same) by 0.010 eV (0.5%), and more held layers by 0.02 eV (0.8%), where the percentages are of those energies' mean size.", "method": "Plane-wave PAW DFT in our DFT code. rev-vdW-DF2 made the structures and vibrations, from starts that learned potentials proposed, and r²SCAN+rVV10, optB88-vdW and RPBE are single points on those structures. optB88-vdW is close kin to rev-vdW-DF2, so their agreement shows little. RPBE has no dispersion, so it binds large fragments too weakly, to the slab and to each other. A star marks what is adsorbed. Energies are electronic, with no zero-point energy unless they say so. PET-MAD ran with D3 dispersion. The slab is W64, with its lowest 32 atoms held, in a cell of 1.14 nm² by 22.5 Å, with a dipole correction. Its k-mesh is 3×3 for structures and 3×3 for energies, which are extrapolated from a Gaussian smearing of 0.2 eV. Each energy had a search for lower electronic states. rev-vdW-DF2's also tested for a magnet, and the other methods have spin only where it found one. Each layer is the lowest that was found with every copy whole and touching the slab, and with no atom of the slab over about 1.8 Å from its site. It has to repeat with the cell, so an order that doesn't fit is missed. Copies may not come within bonding distance, of about 1.25 single bonds, except by metal, Si or B atoms, or as bare P. Nothing here tests a layer against breaking up, or against a compound of the film.", "known_errors": ["Against 9 binding energies of H, O and small molecules on Ru, Rh and Ir, derived from measurements, the mean absolute error was 0.33 eV (29% of the mean size) in rev-vdW-DF2, 0.49 (43%) in r²SCAN+rVV10, 0.33 (29%) in optB88-vdW and 0.29 (25%) in RPBE. In rev-vdW-DF2, all of them were too strong. RPBE's error is mostly that of NH₃ and two alkanes, which it binds too weakly or not at all. In rev-vdW-DF2, 7 differences between them of over 0.2 eV (0.61 on average) were 25% off, and 100% had the right sign. So rev-vdW-DF2 missed our pass mark (0.2 eV and 25%, with differences under 50% off and 85% right in sign). Trends between faces are barely tested. No measured case had a halogen, a precursor or a large ligand, or was on Mo or a compound.", "Against the 7 densest layers seen in vacuum on Ru and Rh, the mean absolute error was 0.10 of a layer (17% of the mean size) in rev-vdW-DF2, 0.14 (23%) in r²SCAN+rVV10, 0.10 (17%) in optB88-vdW and 0.08 (14%) in RPBE. Ours end where one more molecule binds by under 30 kT, partly at assumed temperatures, and Cl's and Br's were 56% and 31% too dense in rev-vdW-DF2, though slow sticking may limit the measured ones. Against 2 measured falls of binding with coverage on Ru, the mean absolute error was 0.18 eV (41% of the mean size) in rev-vdW-DF2, 0.15 (34%) in r²SCAN+rVV10, 0.18 (40%) in optB88-vdW and 0.07 (16%) in RPBE. So rev-vdW-DF2 met our pass mark (20% in the layers, and 0.2 eV and 50% in the falls). No measured case was of a large ligand, or on Mo or a compound.", "For 42 random fragments and faces, a search twice as long from another seed differed by 0.010 eV a copy on average over 216 counts (4% of their mean change with coverage), and 0.24 at worst, where no atom of the slab had moved by over 0.8 Å. Where one had, it was 0.037 eV a copy on average over 69 counts (11% of their mean change with coverage), and 0.23 at worst.", "In 54 random cases with no spin in the narrower cells, VASP's r²SCAN+rVV10 gave the changes in a copy's mean energy with coverage within 0.011 eV of this program's on average (2.4% of their mean size), and 0.05 eV at worst."], "search": "At each count the learned potential PET-MAD began 64 to 96 relaxations, of ordered and random arrangements and of changes to the lowest. Another learned potential also ranked the lowest, with short anneals. DFT relaxed up to 4 of each count, and a lower one may exist.", "reaction": "Al(solid) → Al*", "how_to_read": "A further copy's energy is the mean for those added since the row before. Structures have z from the clean slab's highest atom. Only the last listed copy vibrates, with everything else still, and it needn't be a typical one.", "clean_face_in_rev-vdW-DF2": {"sides_Å": [[10.99, 0.0], [-3.66, 10.36]], "repeats_of_its_smallest_cell": 16, "work_function_eV": 5.02, "highest_atoms_Å": "W 0.00 0.00 -2.17; W -0.92 2.59 -2.17; W -1.83 5.18 -2.17; W -2.75 7.77 -2.17; W 2.75 0.00 -2.17; W 1.83 2.59 -2.17; W 0.92 5.18 -2.17; W 0.00 7.77 -2.17; W 5.49 0.00 -2.17; W 4.58 2.59 -2.17; W 3.66 5.18 -2.17; W 2.75 7.77 -2.17; W 8.24 0.00 -2.17; W 7.32 2.59 -2.17; W 6.41 5.18 -2.17; W 5.49 7.77 -2.17; W 0.92 1.30 0.00; W 0.00 3.88 0.00; W -0.92 6.47 0.00; W -1.83 9.06 0.00; W 3.66 1.30 0.00; W 2.75 3.88 0.00; W 1.83 6.47 0.00; W 0.92 9.06 0.00; W 6.41 1.29 0.00; W 5.49 3.89 0.00; W 4.58 6.47 0.00; W 3.66 9.06 0.00; W 9.16 1.29 0.00; W 8.24 3.88 0.00; W 7.32 6.47 0.00; W 6.41 9.06 0.00"}, "layers": [{"copies": 1, "per_nm²": 0.9, "each_further_copy_eV": {"rev-vdW-DF2": -0.61, "r²SCAN+rVV10": -0.64, "optB88-vdW": -0.65, "RPBE": -0.45, "range": "0.20 eV, 34% of their mean size (0.04 eV without RPBE)", "signs": "agree"}, "in_rev-vdW-DF2": {"copies_by_their_bonds": {"Al to 4 W": 1}, "bonds_to_the_slab_Å": {"Al–W": "2.58 to 2.93"}, "mean_bader_charge_e": 0.66, "work_function_eV": 4.79, "largest_move_of_a_slab_atom_Å": 0.07, "the_last_copy's_wavenumbers_cm-1": "115 213 287", "structure_Å": "Al 1.83 2.59 1.97"}}, {"copies": 4, "per_nm²": 3.5, "each_further_copy_eV": {"rev-vdW-DF2": -0.96, "r²SCAN+rVV10": -1.06, "optB88-vdW": -0.96, "RPBE": -0.85, "range": "0.21 eV, 22% of their mean size (0.10 eV without RPBE)", "signs": "agree"}, "mean_of_all_copies_eV": {"rev-vdW-DF2": -0.87, "r²SCAN+rVV10": -0.95, "optB88-vdW": -0.88, "RPBE": -0.75}, "in_rev-vdW-DF2": {"copies_by_their_bonds": {"Al to 4 W": 4}, "bonds_to_the_slab_Å": {"Al–W": "2.65 to 3.00"}, "to_the_nearest_other_copy_Å": "2.75", "contacts_of_bonding_length_between_copies": {"Al–Al": 4}, "mean_bader_charge_e": 0.52, "work_function_eV": 4.64, "largest_move_of_a_slab_atom_Å": 0.12, "the_last_copy's_wavenumbers_cm-1": "137 246 259", "structure_Å": "Al 4.58 10.36 2.07; Al 7.32 2.59 2.07; Al 6.41 5.18 2.07; Al 5.49 7.77 2.07"}}, {"copies": 6, "per_nm²": 5.3, "each_further_copy_eV": {"rev-vdW-DF2": -0.95, "r²SCAN+rVV10": -1.04, "optB88-vdW": -0.94, "RPBE": -0.87, "range": "0.17 eV, 18% of their mean size (0.10 eV without RPBE)", "signs": "agree"}, "mean_of_all_copies_eV": {"rev-vdW-DF2": -0.9, "r²SCAN+rVV10": -0.98, "optB88-vdW": -0.9, "RPBE": -0.79}, "in_rev-vdW-DF2": {"copies_by_their_bonds": {"Al to 4 W": 5, "Al to 3 W": 1}, "bonds_to_the_slab_Å": {"Al–W": "2.63 to 3.29"}, "to_the_nearest_other_copy_Å": "2.72 to 2.76", "contacts_of_bonding_length_between_copies": {"Al–Al": 8}, "mean_bader_charge_e": 0.46, "work_function_eV": 4.58, "largest_move_of_a_slab_atom_Å": 0.13, "the_last_copy_is_bonded": "Al to 4 W", "the_last_copy's_wavenumbers_cm-1": "157 208 256", "structure_Å": "Al 8.38 -0.12 2.11; Al 7.53 2.51 2.17; Al 6.63 5.07 2.17; Al 5.55 7.61 2.13; Al 3.83 5.18 2.12; Al 4.64 2.55 2.07"}}, {"copies": 8, "per_nm²": 7.0, "each_further_copy_eV": {"rev-vdW-DF2": -0.99, "r²SCAN+rVV10": -1.07, "optB88-vdW": -0.97, "RPBE": -0.93, "range": "0.14 eV, 14% of their mean size (0.10 eV without RPBE)", "signs": "agree"}, "mean_of_all_copies_eV": {"rev-vdW-DF2": -0.92, "r²SCAN+rVV10": -1.0, "optB88-vdW": -0.92, "RPBE": -0.83}, "in_rev-vdW-DF2": {"copies_by_their_bonds": {"Al to 4 W": 8}, "bonds_to_the_slab_Å": {"Al–W": "2.69 to 3.30"}, "to_the_nearest_other_copy_Å": "2.75", "contacts_of_bonding_length_between_copies": {"Al–Al": 16}, "mean_bader_charge_e": 0.42, "work_function_eV": 4.58, "largest_move_of_a_slab_atom_Å": 0.1, "the_last_copy's_wavenumbers_cm-1": "140 225 236", "structure_Å": "Al 4.72 10.20 2.18; Al 7.46 2.43 2.18; Al 6.55 5.02 2.18; Al 5.63 7.61 2.18; Al 3.52 5.35 2.18; Al 4.43 2.76 2.18; Al 2.60 7.94 2.18; Al 1.68 10.52 2.18"}}, {"copies": 10, "per_nm²": 8.8, "each_further_copy_eV": {"rev-vdW-DF2": -1.13, "r²SCAN+rVV10": -1.2, "optB88-vdW": -1.15, "RPBE": -0.94, "range": "0.26 eV, 24% of their mean size (0.07 eV without RPBE)", "signs": "agree"}, "mean_of_all_copies_eV": {"rev-vdW-DF2": -0.96, "r²SCAN+rVV10": -1.04, "optB88-vdW": -0.97, "RPBE": -0.85}, "in_rev-vdW-DF2": {"copies_by_their_bonds": {"Al to 4 W": 9, "Al to 3 W": 1}, "bonds_to_the_slab_Å": {"Al–W": "2.63 to 3.29"}, "to_the_nearest_other_copy_Å": "2.65 to 2.91", "contacts_of_bonding_length_between_copies": {"Al–Al": 14}, "mean_bader_charge_e": 0.44, "work_function_eV": 4.49, "largest_move_of_a_slab_atom_Å": 0.11, "the_last_copy_is_bonded": "Al to 4 W", "the_last_copy's_wavenumbers_cm-1": "145 240 252", "structure_Å": "Al 9.12 5.38 2.17; Al 3.47 5.12 2.19; Al 2.79 7.90 2.18; Al 6.33 5.34 2.19; Al 1.92 2.71 2.18; Al -0.10 7.67 2.16; Al -0.94 10.36 2.11; Al 9.99 2.55 2.16; Al 7.86 0.12 2.16; Al 7.08 2.66 2.17"}}, {"copies": 12, "per_nm²": 10.5, "each_further_copy_eV": {"rev-vdW-DF2": -1.01, "r²SCAN+rVV10": -1.18, "optB88-vdW": -0.96, "RPBE": -0.96, "range": "0.22 eV, 21% of their mean size (0.22 eV without RPBE)", "signs": "agree"}, "mean_of_all_copies_eV": {"rev-vdW-DF2": -0.97, "r²SCAN+rVV10": -1.06, "optB88-vdW": -0.97, "RPBE": -0.87}, "in_rev-vdW-DF2": {"copies_by_their_bonds": {"Al to 4 W": 12}, "bonds_to_the_slab_Å": {"Al–W": "2.66 to 3.19"}, "to_the_nearest_other_copy_Å": "2.75 to 2.85", "contacts_of_bonding_length_between_copies": {"Al–Al": 24}, "mean_bader_charge_e": 0.43, "work_function_eV": 4.42, "largest_move_of_a_slab_atom_Å": 0.08, "the_last_copy's_wavenumbers_cm-1": "154 227 243", "structure_Å": "Al -0.91 2.59 2.17; Al 7.22 2.55 2.21; Al 6.52 5.21 2.21; Al 1.94 2.62 2.21; Al 0.11 7.80 2.21; Al -1.02 10.32 2.21; Al 3.67 5.18 2.17; Al 5.50 0.00 2.17; Al 8.25 7.77 2.17; Al 4.69 10.39 2.21; Al 5.39 7.73 2.21; Al 0.81 5.14 2.21"}}, {"copies": 14, "per_nm²": 12.3, "each_further_copy_eV": {"rev-vdW-DF2": -0.59, "r²SCAN+rVV10": -0.62, "optB88-vdW": -0.53, "RPBE": -0.53, "range": "0.09 eV, 16% of their mean size (0.09 eV without RPBE)", "signs": "agree"}, "mean_of_all_copies_eV": {"rev-vdW-DF2": -0.92, "r²SCAN+rVV10": -1.0, "optB88-vdW": -0.9, "RPBE": -0.82}, "in_rev-vdW-DF2": {"copies_by_their_bonds": {"Al to 3 W": 10, "Al to 4 W": 4}, "bonds_to_the_slab_Å": {"Al–W": "2.65 to 3.28"}, "to_the_nearest_other_copy_Å": "2.71 to 2.88", "contacts_of_bonding_length_between_copies": {"Al–Al": 31}, "mean_bader_charge_e": 0.38, "work_function_eV": 4.48, "largest_move_of_a_slab_atom_Å": 0.1, "the_last_copy_is_bonded": "Al to 3 W", "the_last_copy's_wavenumbers_cm-1": "200 219 230", "structure_Å": "Al 4.83 2.62 2.21; Al 3.08 7.55 2.24; Al 2.13 2.36 2.25; Al 0.33 7.76 2.21; Al 1.34 5.01 2.21; Al 1.91 10.19 2.16; Al 6.50 4.97 2.19; Al 4.84 10.19 2.20; Al -0.61 2.21 2.31; Al -2.38 7.42 2.34; Al -1.54 4.80 2.27; Al -3.25 9.98 2.29; Al 7.62 2.45 2.23; Al 5.83 7.62 2.28"}}, {"copies": 16, "per_nm²": 14.1, "each_further_copy_eV": {"rev-vdW-DF2": -0.61, "r²SCAN+rVV10": -0.6, "optB88-vdW": -0.55, "RPBE": -0.55, "range": "0.06 eV, 10% of their mean size (0.06 eV without RPBE)", "signs": "agree"}, "mean_of_all_copies_eV": {"rev-vdW-DF2": -0.88, "r²SCAN+rVV10": -0.95, "optB88-vdW": -0.86, "RPBE": -0.78}, "in_rev-vdW-DF2": {"copies_by_their_bonds": {"Al to 3 W": 16}, "bonds_to_the_slab_Å": {"Al–W": "2.79 to 2.80"}, "to_the_nearest_other_copy_Å": "2.75", "contacts_of_bonding_length_between_copies": {"Al–Al": 48}, "mean_bader_charge_e": 0.32, "work_function_eV": 4.62, "largest_move_of_a_slab_atom_Å": 0.05, "the_last_copy's_wavenumbers_cm-1": "180 195 239", "structure_Å": "Al 5.05 2.26 2.29; Al 3.22 7.44 2.29; Al 2.30 2.26 2.29; Al 0.47 7.44 2.29; Al -0.45 10.03 2.29; Al 1.38 4.85 2.29; Al 4.13 4.85 2.29; Al 2.30 10.03 2.29; Al 6.88 4.85 2.29; Al 5.05 10.03 2.29; Al -0.45 2.26 2.29; Al -2.28 7.44 2.29; Al -1.36 4.85 2.29; Al -3.20 10.03 2.29; Al 7.79 2.26 2.29; Al 5.96 7.44 2.29"}}], "denser_layers": "With 17 copies PET-MAD's relaxations left no such layer: a copy rose out of contact with the slab (32 starts). DFT didn't try that count. So the last row is where the search ended, and a real layer may saturate before or after it.", "unevenness": "In rev-vdW-DF2 these counts lie above patches of a thinner and a denser layer: 4 (0.41 eV a cell), 6 (0.44 eV a cell), 8 (0.40 eV a cell). Either the copies gather into islands, or the cell or the search missed a lower arrangement.", "whether_the_methods_agree_on_further_copies": {"margin_eV": 0.05, "on_each_member's_sign": {"agree": 8, "disagree": 0}, "on_each_pair's_order": {"agree": 17, "disagree": 2, "too_close_to_tell": 9}}, "run_times": ["a search for a fragment's layers with the learned potential PET-MAD (82 atoms): 729 s on 16 vCPUs (AMD EPYC).", "anneals by molecular dynamics, and relaxations with a learned potential, and not DFT, 8 runs (65 to 80 atoms): 81 to 164 s each on one shared H100.", "relaxations with a learned potential, and not DFT, 8 runs (65 to 80 atoms): 1 to 2 s each on one shared H100.", "rev-vdW-DF2 relaxation of a slab in our DFT code, 28 runs (64 to 80 atoms): 71 to 423 s each on 16 vCPUs (AMD EPYC, Intel Xeon).", "rev-vdW-DF2 single point on a slab in our DFT code, with a search for lower electronic states, 10 runs (64 to 80 atoms): 35 to 877 s each on 16 vCPUs (AMD EPYC, Intel Xeon).", "r²SCAN+rVV10 single point on a slab in our DFT code, with a search for lower electronic states, 9 runs (64 to 80 atoms): 109 to 341 s each on 16 vCPUs (AMD EPYC, Intel Xeon).", "optB88-vdW single point on a slab in our DFT code, with a search for lower electronic states, 9 runs (64 to 80 atoms): 41 to 166 s each on 16 vCPUs (AMD EPYC, Intel Xeon).", "RPBE single point on a slab in our DFT code, with a search for lower electronic states, 9 runs (64 to 80 atoms): 32 to 119 s each on 16 vCPUs (AMD EPYC, Intel Xeon).", "rev-vdW-DF2 force constants of an adsorbate by finite differences in our DFT code, 8 runs (65 to 80 atoms): 126 to 455 s each on 16 vCPUs (AMD EPYC, Intel Xeon)."]}